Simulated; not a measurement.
{"formula": "CaAuIn", "space_group": "P-62m", "property": "optical response and colour of a metal", "method": {"name": "r²SCAN", "program": "dft", "known_error": "In our tests on 21 metals, its reflectance near 633 nm missed the measured one by 4 percentage points in the median, but by 19 to 28 in copper, TiN and AuAl₂, and in an earlier test by 38 in VN."}, "notes": ["The spectrum is that of independent particles, without local fields or spin–orbit coupling. The free electrons' damping isn't calculated, but taken as 0.1 eV. The transitions between bands are smeared by 0.1 eV, and their lifetimes, which would smooth peaks and dips, are left out.", "A reflectance is a flat surface's at normal incidence, and the colour is that of its mirror reflection in daylight. They and ε are means over polarisations. The film is free-standing and has that mean ε, and the sunlight is AM1.5G. The sphere is far smaller than the wavelength, and a value for a range is a mean over photon energy. The dip is the lowest clear local minimum from 390 to 750 nm, and its place is only rough.", "r²SCAN puts the filled d bands of Au too high, so any transitions from them begin too low, in a true metal by some tenths of an eV.", "The lowest plasmon is taken as the first energy at which ε₁ rises through zero with an ε₂ under 2, or under 5 if that zero is sharp. The strongest peak of energy loss can lie far higher. Over 8 eV ε₁ often grazes zero, so the plasmon can be many eV wide, and another zero could have counted. Its energy hasn't been tested against measurement."], "structure": {"cell": {"a": 7.756, "c": 4.102}, "sites": [["Ca", "3f", 0.4057, 0, 0], ["Au", "1a", 0, 0, 0], ["Au", "2d", "1/3", "2/3", 0.5], ["In", "3g", 0.743, 0, 0.5]], "relaxed_in": "r²SCAN", "starting_structure": "a calculated one from the Open Quantum Materials Database"}, "values": {"unscreened_plasma_energy_of_free_electrons_eV": 4.5, "least_unscreened_plasma_energy_over_polarisations_eV": 4.02, "polarisation_of_plasmon_and_onset": "along c", "lowest_plasmon_eV": 10.83, "interband_onset_eV": null, "reflectance_percent": {"450 nm": 51, "550 nm": 62, "633 nm": 67, "650 nm": 67}, "permittivity_at_633_nm": {"ε1": -11, "ε2": 19}, "dip_in_reflectance": {"wavelength_nm": 740, "reflectance_percent": 62}, "interband_ε2": {"0.5 eV": 61, "0.75 eV": 45, "1 eV": 36, "1.25 eV": 22, "1.5 eV": 22, "2 eV": 17, "3 eV": 8.3, "5 eV": 4.8}, "plasmonic_quality_−ε1/ε2_at_633_nm": 0.58, "colour_CIELAB": {"L*": 83, "a*": -1, "b*": 9, "C*": 9}, "sunlight_absorbed_by_an_opaque_piece_percent": 35, "daylight_through_a_10_nm_film_percent": 29, "width_of_hyperbolic_range_eV": 0.0, "absorption_of_a_small_sphere_in_water_um2_per_um3": {"400 to 700 nm": 23, "700 to 1350 nm": 5.3}, "mean_interband_ε2_from_800_to_2500_nm": 35}, "ground_state": {"method": "r²SCAN", "program": "dft", "energy_above_hull_meV_per_atom": 10, "magnetic_order": "none"}, "notes_on_the_results": {"notes": ["The free electrons' plasma energy is 4.50 eV (4.0 across c and 5.3 along c). The plasmon is given for light polarised along c, where the crystal conducts best. That polarisation's ε₁ first rises through zero at 3.98 eV, but with an ε₂ of 6.7 that is too damped to count as a plasmon. The lowest zero that is sharp, or has little loss, is the plasmon at 10.83 eV.", "For light polarised along c, the ε₂ of the transitions between bands is already over 1 at 0.3 eV, the lowest energy that is looked at, so no onset is given. A clear window, in which it stays under 1 just above the plasmon, is looked for only where the plasmon lies under 5 eV.", "At 633 nm, depending on the polarisation, it reflects 67% across c and 65% along c, a contrast of 2 points.", "Between 0.5 and 5 eV, a small sphere of it in water absorbs with its most prominent peak at 4.64 eV, where its cross-section for each volume is 108 μm² per μm³ and ε is −2.3 + 3.9i. The sphere's plasmon needs ε₁ near −3.5 and a small ε₂.", "From 3.99 eV to 4.05 eV, ε₁ is negative for one polarisation and positive for another. But to count as hyperbolic it has to be larger in size than ε₂ in both, and no such range is 0.05 eV wide. Within that stretch it comes nearest at 4.04 eV, where ε is −4.3 + 5.7i across c and 0.14 + 7.4i along c.", "The remaining notes are on the crystal's structure and ground state.", "The crystal lies 10 meV per atom above another structure of this formula, a measured one (COD 1510059) in space group Pnma."]}, "run_times": {"this_property": ["r²SCAN single point with independent-particle optics (9 atoms, 396 k-points, 140 bands, k·p interpolation between the k-points): 2.1 min on 4 vCPUs (AMD EPYC)."]}}